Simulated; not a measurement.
{"property": "XPS core-level shifts at a defect", "host": "4H-SiC", "formula": "SiC", "space_group": "P6_3mc", "defect": "As on a site of Si next to an interstitial N", "symbol": "As_Si–N_i(0)", "charge": 0, "series": ["Core-level shifts of N in 4H-SiC", "Core-level shifts of As in 4H-SiC", "Core-level shifts of the host's atoms around a guest on a site of Si next to an interstitial N in 4H-SiC"], "method": "Every value is calculated by DFT, and not measured, in the plane-wave PAW program VASP 6.6.1. The cell has 160 sites, on a lattice from r²SCAN in our DFT code, with one mean-value k-point, a cutoff of 410 eV and the PAW files As_GW, C, N and Si_GW. The start is the lowest state of this charge in an earlier search of many sites, shapes and spins, in r²SCAN and HSE06. Its relaxation is in the meta-GGA r²SCAN, as a closed shell. That state's bonds, charges and core levels are used to choose at most three atoms, within 5.5 Å of the defect. On that structure, r²SCAN, the screened hybrid HSE06 and the GGA PBEsol give each one's binding energy as the difference of two total energies (ΔSCF), without and with a whole core hole. Its electron leaves the cell, the valence electrons relax, and the atoms and the other core electrons are held. The hole has no spin, and there is no spin–orbit coupling. Such an energy holds a constant of the PAW file, so only its shift is given, from a reference in the same supercell. Our own code aligns each cell with the perfect one by its far atoms' core levels, and takes out the potential of a charged defect's images, as Kumagai and Oba's point charges (Phys. Rev. B 89, 195205) in the crystal's calculated static permittivity. Bader charges are from critic2, with the smooth valence density summed in the whole density's basins, so they can differ from all-electron ones. The warm-ups start from neutral atoms' density, which in a charged cell draws a harmless warning from VASP's mixer (BRMIX).", "definitions": "A positive shift is to a higher binding energy. It's that between two peaks of one sample, with one Fermi level, in the limit of few defects. A defect that moves the Fermi level also moves all the peaks together, which isn't counted. A charged defect's own potential is counted, with no screening by free carriers or by a nearby defect of the other sign. The initial-state part is from the Kohn–Sham core level in the ground state, and the screening part is the rest, which is negative where the electrons screen the hole better than at the reference. The final state is the one that an SCF with a closed shell reached, and there are no satellites, widths or intensities. Few atoms lie beside a dilute defect, so a shift doesn't show that its peak could be seen. A small v is a vacancy.", "lab_check": "This method missed its lab check, whose mark was a mean miss of 25%. On 36 shifts of a host's atom with one or two known bonds changed, r²SCAN's mean miss was 0.63 eV, or 56% of the measured shifts' mean size (59% in HSE06 and 52% in PBEsol). Of the 34 that were measured at 0.3 eV or more, it gave 33 the right sign and 1 almost no shift, but it gave the smaller shift of Si–H in silicon the wrong sign. All are lines of O, C, Si, Ge or As, so no metal's line was checked, and none was measured at a lone defect in a bulk crystal. They are of the same bond at a surface, at an interface or in a film, where its strain, screening and charge differ. Our shift was too large in 13 of the 14 where our defect was charged (mostly O–H), and too small in 15 of the 22 where it was neutral. On 6 shifts between two forms of a guest, mostly in heavily doped or implanted samples, r²SCAN's mean miss was 2.55 eV (89%), with every sign right. Most of that miss is from two shifts in SiO₂ between forms of opposite charge, which it made about 2.5 times too large.", "known_error": "In our tests in r²SCAN, a cell about twice as large moved 35 shifts at 16 charged defects by a mean 0.02 eV (1.5% of their mean size) and at most 0.08, and 12 shifts at 6 neutral ones by a mean 0.04 eV (6%) and at most 0.15, at a deep defect in silicon. A cutoff of 600 eV with harder PAW files for the light elements moved 20 shifts by a mean 0.01 eV (0.7%). Like atoms' core levels in the perfect cells differ by up to 0.04 eV, and mostly by under 0.01, so a shift of under 0.1 eV means little. Searching 61 defects again, with three times the random moves, found a lower state at 7 of their 183 stable charges (4%).", "notes": ["This PAW file for As freezes the shallow 3d shell that holds the hole, which can put its shifts off, above all beside O or F. "], "lines": [{"line": "N 1s", "atom": "N1", "which": "the defect's own N", "neighbours_in_r²SCAN": "1 C at 1.42 Å and 3 Si at 1.65 to 2.02 Å", "Bader_charge_in_r²SCAN_e": -1.9, "against": "the line of N_C(+1) in the same crystal", "shift_eV": {"r²SCAN": -2.53, "HSE06": -2.59, "PBEsol": -2.3}, "agreement_between_methods": "The three methods agree on the sign. They span 0.29 eV, or 12% of their mean size.", "parts_in_r²SCAN_eV": {"initial_state": -2.73, "screening": 0.2}, "alignment_and_images_included_in_r²SCAN_eV": -0.29, "reference_sites_in_r²SCAN": [{"neighbours": "4 Si at 1.91 to 1.92 Å", "Bader_charge_e": -2.29}]}, {"line": "As 3d", "atom": "As2", "which": "the defect's own As", "neighbours_in_r²SCAN": "4 C at 1.88 to 1.93 Å", "Bader_charge_in_r²SCAN_e": 1.33, "against": "the line of As_Si(+1) in the same crystal", "shift_eV": {"r²SCAN": -0.78, "HSE06": -0.79, "PBEsol": -0.75}, "agreement_between_methods": "The three methods agree on the sign. They span 0.04 eV, or 5% of their mean size.", "parts_in_r²SCAN_eV": {"initial_state": -0.74, "screening": -0.04}, "alignment_and_images_included_in_r²SCAN_eV": -0.3, "reference_sites_in_r²SCAN": [{"neighbours": "4 C at 1.92 Å", "Bader_charge_e": 1.34}]}, {"line": "C 1s", "atom": "C3", "which": "the C whose bonds the defect changes most, or one of several such, which is on or near a site of its own, 1.4 Å from the nearest part of the defect", "neighbours_in_r²SCAN": "1 N at 1.42 Å, 2 Si at 1.85 to 1.86 Å and 1 As at 1.88 Å", "Bader_charge_in_r²SCAN_e": -1.18, "against": "the line of C on the same kind of site in the perfect crystal", "shift_eV": {"r²SCAN": 0.83, "HSE06": 0.81, "PBEsol": 0.82}, "shift_from_the_mean_line_of_all_its_sites_eV": {"r²SCAN": 0.86, "HSE06": 0.84, "PBEsol": 0.85}, "agreement_between_methods": "The three methods agree on the sign. They span 0.02 eV, or 2% of their mean size.", "parts_in_r²SCAN_eV": {"initial_state": 0.83, "screening": 0.0}, "alignment_and_images_included_in_r²SCAN_eV": 0.05, "reference_sites_in_r²SCAN": [{"share": 0.5, "neighbours": "4 Si at 1.88 to 1.90 Å", "Bader_charge_e": -2.73, "shift_from_the_mean_eV": -0.03}, {"is_this_atom's": true, "share": 0.5, "neighbours": "4 Si at 1.89 Å", "Bader_charge_e": -2.73, "shift_from_the_mean_eV": 0.03}]}], "structure_in_r²SCAN": {"shape": "One N lies between the sites, with 1 C at 1.42 Å and 3 Si at 1.65 to 2.02 Å. One As lies on a 4-fold site of Si, with 4 C at 1.88 to 1.93 Å. Those two atoms are 2.51 Å apart. Of the host's other atoms, these have drawn apart: Si–C from 1.89 to 2.72 Å. The site of Si that holds As is of kind 2 of 2, which has 4 C at 1.89 to 1.90 Å in the perfect crystal.", "largest_force_eV_per_Å": 0.01, "triplet_above_the_closed_shell_at_this_structure_and_k_point_eV": 2.7, "nearest_and_most_shifted_atoms": {"columns": "atom, x, y and z (Å from the defect's middle), Bader charge (e), and initial-state shift (eV; As 3d, C 1s, N 1s and Si 2p) from its own site in the perfect crystal, or for one of the defect's own atoms from its reference", "rows": ["N1 0.968 -0.779 0.167 -1.90 -2.73", "As2 -0.968 0.779 -0.167 +1.33 -0.74", "C3 0.646 0.136 -0.877 -1.18 +0.83", "Si4 0.706 -2.405 0.079 +2.81 -0.57", "C5 -0.916 2.560 -0.783 -2.28 +0.62", "C6 -2.468 -0.278 -0.765 -2.26 +0.90", "C7 -0.877 0.629 1.760 -2.22 +0.78", "Si8 2.238 0.706 -0.093 +2.80 -0.03", "Si9 0.726 -0.371 2.130 +2.74 +0.15", "C10 0.668 -2.287 1.947 -2.72 -0.68", "C11 2.258 0.702 1.798 -2.71 -0.45", "C12 2.232 -3.032 -0.747 -2.76 -0.22", "Si13 0.653 -0.209 -2.693 +2.75 -0.09", "C14 3.726 -0.253 -0.748 -2.72 -0.02", "Si15 -2.450 3.346 -0.104 +2.75 -0.03", "C16 -0.875 -2.970 -0.728 -2.75 +0.14", "C17 2.251 2.492 -0.738 -2.74 -0.36"]}, "references": {"As_Si(+1)": "One As lies on a 4-fold site of Si, with 4 C at 1.92 Å. The site of Si that holds As is of kind 1 of 2, which has 4 C at 1.88 to 1.89 Å in the perfect crystal.", "N_C(+1)": "One N lies on a 4-fold site of C, with 4 Si at 1.91 to 1.92 Å. The site of C that holds N is of kind 1 of 2, which has 4 Si at 1.88 to 1.90 Å in the perfect crystal."}, "primitive_cell_Å": ["3.0779 0.0000 0.0000", "-1.5390 2.6655 0.0000", "0.0000 0.0000 10.0772"], "supercell_matrix": [[0, 4, 0], [2, -1, -1], [-5, -2, 0]], "nearest_image_Å": 12.3}, "run_times": ["r²SCAN relaxation in VASP, with core levels and a triplet's single point, 3 runs (160 to 161 atoms): 338 to 716 s each on 16 vCPUs (AMD EPYC).", "r²SCAN relaxation of the perfect cell in VASP, with core levels and Bader charges (160 atoms): 369 s on 16 vCPUs (AMD EPYC).", "r²SCAN single point in VASP, and its Bader charges in critic2, 4 runs (160 to 161 atoms): 175 to 277 s each on 16 vCPUs (AMD EPYC).", "r²SCAN single points without a core hole and with each, in VASP, from a semilocal warm-up, 4 runs (160 to 161 atoms): 234 to 1,173 s each on 16 vCPUs (AMD EPYC, Intel Xeon).", "HSE06 single point without a core hole, in VASP, from a semilocal warm-up, 4 runs (160 to 161 atoms): 331 to 729 s each on 16 vCPUs (AMD EPYC, Intel Xeon).", "HSE06 single point with a core hole, in VASP, from a semilocal warm-up, 7 runs (160 to 161 atoms): 449 to 755 s each on 16 vCPUs (AMD EPYC).", "PBEsol single points without a core hole and with each, in VASP, from a semilocal warm-up, 4 runs (160 to 161 atoms): 180 to 734 s each on 16 vCPUs (AMD EPYC, Intel Xeon).", "PBEsol single point without a core hole, in VASP, from a semilocal warm-up (160 atoms): 72 s on 16 vCPUs (AMD EPYC)."]}